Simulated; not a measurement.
{"material": "amorphous Al₀.₆Zr₀.₄O₁.₄₆N₀.₁₆ on InAs", "family": "amorphous insulators on silicon, germanium and other cubic channels", "design": {"channel": "InAs", "host": "Al", "guest": "Zr", "share": 0.4, "nitrogen": 0.1}, "what": "one cell of amorphous Al₀.₆Zr₀.₄O₁.₄₆N₀.₁₆", "formula": "Al27Zr18N7O66", "method": "Quenched from the melt with the learned potential PET-MAD, which also gave the vibrations, and relaxed with its cell in r²SCAN (our DFT code). The gap with vibrations is from one snapshot, so its difference from the gap at rest is noisy. A gap is at Γ. It passes over one filled level for every 20 anions, and up to as many empty ones that are spread over fewer than ten atoms. The optical permittivity is from r²SCAN in VASP.", "check_against_measurements": {"summary": "This method failed its check, against internal photoemission from one group on 12 channels and photoemission from seven groups on silicon. Between channels, a change in the insulator's conduction edge over the channel's valence edge was 0.68 eV off (root mean square), where 0.5 was allowed and predicting no change gives 0.70. A change of insulator was 0.69 eV off for electrons, against 0.64, and 0.87 for holes, against 0.92. Without silica, both were about twice as far off as predicting no change. Against internal photoemission, the conduction edges of insulators other than silica lay 0.5 eV too low on silicon, on average, and 0.5 eV too high on germanium. Barriers for holes were 0.7 eV too high on average, and Al₂O₃'s and HfO₂'s on silicon 0.9 to 2.3 eV too high. Nine of the alloy channels weren't compared, SiGe among them. The channel's gap, which the barrier for electrons subtracts, is unchecked, as are the density, the permittivity and the bonds.", "properties": {}}, "caveats": ["By our own rule, a cell is partly crystallised if its cations' strongest Bragg peak is over half a perfect crystal's. Glassy ones have 0.15 to 0.4 of it, and some lie between.", "The hybrid's gaps of these glasses can miss those of real films by about 2 eV either way. Silica's is 9.9 eV against a measured 8.9 (Afanas'ev and Stesmans, 2000)."], "quench_ps": 14.4, "partly_crystallised": false, "density_g_cm3": 4.077, "optical_permittivity_zz": 3.685, "gap_ev": {"r2scan": 3.802, "hse06": 4.695, "dielectric_dependent_pbe0": 5.637, "dielectric_dependent_pbe0_with_vibrations": 5.622}, "cations": {"Al": {"anions_around": 4.222, "median_bond_angstrom": 1.79}, "Zr": {"anions_around": 6.278, "median_bond_angstrom": 2.154}}, "largest_force_left_ev_angstrom": 0.052, "structure_from_learned_potential": {"lattice_angstrom": [[11.268, 0.0, 0.0], [0.0, 11.268, 0.0], [0.0, 0.0, 11.268]], "sites_fractional": [["O", 0.3711, 0.2723, 0.5331], ["O", 0.3774, 0.3683, 0.313], ["O", 0.7268, 0.9135, 0.4967], ["O", 0.8051, 0.5873, 0.4723], ["Al", 0.3019, 0.3087, 0.6726], ["Al", 0.0689, 0.25, 0.5144], ["Al", 0.8149, 0.3899, 0.8945], ["Al", 0.7164, 0.7696, 0.1375], ["O", 0.5739, 0.9727, 0.3245], ["O", 0.221, 0.0906, 0.9465], ["O", 0.5644, 0.7806, 0.1017], ["Al", 0.9222, 0.1294, 0.6924], ["Zr", 0.6667, 0.1427, 0.5691], ["O", 0.9559, 0.7236, 0.318], ["Al", 0.831, 0.5715, 0.0989], ["Zr", 0.7707, 0.4122, 0.4306], ["Al", 0.8697, 0.6288, 0.6084], ["O", 0.1874, 0.465, 0.2467], ["O", 0.3189, 0.1713, 0.7506], ["Al", 0.9846, 0.2384, 0.9227], ["O", 0.3747, 0.3105, 0.0805], ["Al", 0.42, 0.6039, 0.6369], ["O", 0.7457, 0.0879, 0.097], ["Al", 0.5898, 0.3797, 0.6891], ["O", 0.8129, 0.7174, 0.0248], ["O", 0.3247, 0.5929, 0.7595], ["Al", 0.0683, 0.5057, 0.9724], ["Zr", 0.7028, 0.0931, 0.8951], ["O", 0.1344, 0.5929, 0.4701], ["O", 0.4952, 0.0701, 0.14], ["O", 0.2098, 0.3994, 0.7629], ["O", 0.7383, 0.6371, 0.2217], ["O", 0.8313, 0.2302, 0.8756], ["Al", 0.3026, 0.3909, 0.4474], ["O", 0.1831, 0.7037, 0.2797], ["O", 0.2084, 0.9555, 0.7044], ["O", 0.9618, 0.9859, 0.6392], ["O", 0.4312, 0.362, 0.7617], ["O", 0.6984, 0.4391, 0.7974], ["Al", 0.326, 0.469, 0.8591], ["Zr", 0.12, 0.9725, 0.0572], ["Zr", 0.7938, 0.7652, 0.3969], ["O", 0.4559, 0.491, 0.9523], ["Zr", 0.3349, 0.1367, 0.0878], ["N", 0.9448, 0.9503, 0.0256], ["O", 0.1819, 0.1243, 0.1685], ["O", 0.6115, 0.7279, 0.3871], ["O", 0.9714, 0.5224, 0.6462], ["Zr", 0.331, 0.4817, 0.1462], ["N", 0.6179, 0.4616, 0.3702], ["Zr", 0.5827, 0.3802, 0.0362], ["Al", 0.0737, 0.7506, 0.8241], ["Zr", 0.5535, 0.8622, 0.831], ["O", 0.9867, 0.2282, 0.075], ["O", 0.5587, 0.5388, 0.6615], ["O", 0.1742, 0.363, 0.5454], ["O", 0.3684, 0.8272, 0.8422], ["O", 0.9356, 0.8162, 0.8079], ["Zr", 0.1482, 0.0668, 0.3394], ["Al", 0.2997, 0.8019, 0.9842], ["O", 0.9376, 0.0735, 0.2694], ["Zr", 0.6396, 0.1197, 0.2427], ["O", 0.1513, 0.7379, 0.6868], ["Al", 0.6551, 0.5927, 0.7758], ["O", 0.6961, 0.3297, 0.5734], ["O", 0.1016, 0.9243, 0.2276], ["O", 0.5851, 0.2856, 0.1876], ["O", 0.0754, 0.2395, 0.3575], ["O", 0.3898, 0.84, 0.3614], ["Zr", 0.1402, 0.5423, 0.6598], ["O", 0.0464, 0.1515, 0.801], ["N", 0.3915, 0.7573, 0.5813], ["N", 0.7531, 0.447, 0.0319], ["Al", 0.5296, 0.3411, 0.324], ["Al", 0.8604, 0.8439, 0.9406], ["O", 0.8953, 0.7743, 0.5541], ["O", 0.7819, 0.8777, 0.2276], ["Al", 0.8647, 0.9941, 0.1561], ["O", 0.5739, 0.238, 0.925], ["O", 0.3224, 0.0867, 0.3547], ["N", 0.7649, 0.0748, 0.7069], ["O", 0.7741, 0.2382, 0.3315], ["O", 0.0752, 0.6008, 0.8507], ["Al", 0.1038, 0.9649, 0.5849], ["Al", 0.5019, 0.6367, 0.0177], ["Zr", 0.9366, 0.2505, 0.242], ["Al", 0.4695, 0.1918, 0.8077], ["Al", 0.1966, 0.0865, 0.7945], ["Al", 0.4196, 0.1408, 0.4603], ["O", 0.927, 0.4257, 0.3205], ["O", 0.4121, 0.6056, 0.3], ["O", 0.934, 0.2406, 0.5853], ["Zr", 0.0533, 0.5583, 0.3057], ["Al", 0.0827, 0.8106, 0.3256], ["O", 0.5368, 0.5372, 0.1411], ["O", 0.126, 0.8961, 0.4482], ["Al", 0.2915, 0.8107, 0.7025], ["O", 0.5792, 0.6793, 0.8833], ["N", 0.3156, 0.9252, 0.09], ["O", 0.2218, 0.4729, 0.9928], ["O", 0.5037, 0.0409, 0.5492], ["O", 0.5678, 0.2183, 0.6911], ["Al", 0.5788, 0.5952, 0.2915], ["Zr", 0.4516, 0.8951, 0.2023], ["O", 0.3535, 0.673, 0.0518], ["O", 0.1496, 0.8223, 0.9423], ["O", 0.1397, 0.1101, 0.5312], ["Zr", 0.533, 0.8668, 0.488], ["O", 0.9757, 0.3954, 0.9026], ["O", 0.5229, 0.0424, 0.8475], ["Zr", 0.3054, 0.6817, 0.4128], ["Zr", 0.8025, 0.8808, 0.6768], ["O", 0.9889, 0.5521, 0.1062], ["O", 0.7695, 0.6746, 0.7177], ["O", 0.3457, 0.5216, 0.5249], ["O", 0.6069, 0.8474, 0.6696], ["O", 0.5522, 0.2024, 0.3986], ["N", 0.7223, 0.9102, 0.8834]]}, "structure_after_r2scan": {"lattice_angstrom": [[11.304, -0.102, 0.038], [-0.102, 11.348, -0.264], [0.038, -0.264, 11.197]], "sites_fractional": [["O", 0.3564, 0.267, 0.5364], ["O", 0.3675, 0.3624, 0.3171], ["O", 0.7283, 0.9162, 0.4964], ["O", 0.8071, 0.5881, 0.4681], ["Al", 0.318, 0.2985, 0.6869], ["Al", 0.0612, 0.2514, 0.5205], ["Al", 0.8161, 0.3877, 0.8898], ["Al", 0.7152, 0.7678, 0.1392], ["O", 0.5779, 0.9756, 0.3208], ["O", 0.2168, 0.0889, 0.9504], ["O", 0.565, 0.7837, 0.1055], ["Al", 0.9176, 0.1348, 0.7045], ["Zr", 0.6753, 0.1405, 0.5666], ["O", 0.9585, 0.7216, 0.3176], ["Al", 0.8324, 0.5738, 0.0972], ["Zr", 0.7652, 0.414, 0.4258], ["Al", 0.8721, 0.6333, 0.6061], ["O", 0.18, 0.4629, 0.2362], ["O", 0.3299, 0.1655, 0.7619], ["Al", 0.9915, 0.2457, 0.924], ["O", 0.374, 0.3105, 0.0788], ["Al", 0.4206, 0.6037, 0.6385], ["O", 0.7472, 0.0843, 0.0984], ["Al", 0.5913, 0.3781, 0.6868], ["O", 0.8087, 0.7143, 0.0211], ["O", 0.3257, 0.5902, 0.7611], ["Al", 0.0702, 0.5109, 0.9722], ["Zr", 0.7087, 0.0893, 0.9], ["O", 0.1362, 0.5972, 0.4681], ["O", 0.4909, 0.0736, 0.1431], ["O", 0.2162, 0.393, 0.7561], ["O", 0.7418, 0.6396, 0.2221], ["O", 0.8409, 0.2274, 0.8684], ["Al", 0.293, 0.3858, 0.4535], ["O", 0.1856, 0.7022, 0.2798], ["O", 0.2072, 0.958, 0.7015], ["O", 0.9594, 0.9896, 0.6506], ["O", 0.4403, 0.362, 0.7675], ["O", 0.7031, 0.4407, 0.7934], ["Al", 0.3269, 0.4718, 0.8589], ["Zr", 0.1154, 0.9723, 0.0585], ["Zr", 0.7964, 0.7642, 0.3948], ["O", 0.4526, 0.4924, 0.9569], ["Zr", 0.3316, 0.1347, 0.0916], ["N", 0.9424, 0.9467, 0.0247], ["O", 0.1798, 0.1247, 0.175], ["O", 0.6128, 0.7271, 0.3876], ["O", 0.9734, 0.531, 0.643], ["Zr", 0.3282, 0.4773, 0.1451], ["N", 0.6142, 0.4626, 0.3666], ["Zr", 0.5834, 0.3847, 0.0384], ["Al", 0.0744, 0.7465, 0.8225], ["Zr", 0.5538, 0.8588, 0.8292], ["O", 0.9909, 0.2316, 0.075], ["O", 0.5571, 0.5351, 0.6615], ["O", 0.1555, 0.3757, 0.533], ["O", 0.3677, 0.8328, 0.8394], ["O", 0.9371, 0.8078, 0.8044], ["Zr", 0.1457, 0.0655, 0.3434], ["Al", 0.2995, 0.8063, 0.9821], ["O", 0.9406, 0.0723, 0.2681], ["Zr", 0.6358, 0.1245, 0.2415], ["O", 0.1559, 0.7339, 0.6871], ["Al", 0.657, 0.5919, 0.7744], ["O", 0.6963, 0.3295, 0.5678], ["O", 0.1031, 0.9203, 0.2269], ["O", 0.5831, 0.2894, 0.1858], ["O", 0.0724, 0.235, 0.3627], ["O", 0.3934, 0.8361, 0.3622], ["Zr", 0.144, 0.5374, 0.6561], ["O", 0.0538, 0.1578, 0.802], ["N", 0.3929, 0.7552, 0.5815], ["N", 0.7543, 0.4455, 0.0302], ["Al", 0.5197, 0.3417, 0.3237], ["Al", 0.8585, 0.8373, 0.9367], ["O", 0.8946, 0.7773, 0.5531], ["O", 0.7855, 0.8754, 0.2305], ["Al", 0.8622, 0.9905, 0.1578], ["O", 0.5868, 0.2392, 0.9233], ["O", 0.3216, 0.076, 0.3572], ["N", 0.759, 0.0749, 0.7082], ["O", 0.7731, 0.2362, 0.3305], ["O", 0.0809, 0.5992, 0.8502], ["Al", 0.0983, 0.9712, 0.5876], ["Al", 0.4999, 0.6405, 0.0184], ["Zr", 0.9401, 0.2475, 0.2436], ["Al", 0.4828, 0.185, 0.8104], ["Al", 0.1989, 0.0881, 0.798], ["Al", 0.4194, 0.1383, 0.4614], ["O", 0.9256, 0.4231, 0.3178], ["O", 0.4096, 0.5968, 0.3003], ["O", 0.9266, 0.2358, 0.5921], ["Zr", 0.0518, 0.5571, 0.3066], ["Al", 0.0858, 0.8092, 0.3228], ["O", 0.5411, 0.5454, 0.1391], ["O", 0.1202, 0.9001, 0.449], ["Al", 0.2901, 0.816, 0.6994], ["O", 0.5768, 0.6797, 0.8819], ["N", 0.3157, 0.933, 0.089], ["O", 0.2214, 0.4739, 0.9899], ["O", 0.5064, 0.0423, 0.5451], ["O", 0.5675, 0.2176, 0.6847], ["Al", 0.5768, 0.5949, 0.2927], ["Zr", 0.4477, 0.8991, 0.2039], ["O", 0.3546, 0.6837, 0.0497], ["O", 0.1495, 0.8228, 0.9421], ["O", 0.1343, 0.115, 0.5373], ["Zr", 0.5349, 0.8676, 0.4867], ["O", 0.9764, 0.3985, 0.9028], ["O", 0.5308, 0.0398, 0.851], ["Zr", 0.3047, 0.6785, 0.4142], ["Zr", 0.801, 0.8828, 0.6772], ["O", 0.989, 0.5589, 0.105], ["O", 0.7659, 0.6764, 0.713], ["O", 0.34, 0.5205, 0.5268], ["O", 0.6053, 0.847, 0.6663], ["O", 0.5443, 0.2074, 0.3962], ["N", 0.7257, 0.9073, 0.8778]]}, "run_times": ["r²SCAN and HSE06 on the channel's crystal in our DFT code (8 atoms): 52 s on 16 vCPUs (AMD EPYC).", "melt, quench and vibrations of the glass with PET-MAD, 6 runs (118 atoms): 1,166 to 4,016 s each on 4 vCPUs (AMD EPYC, Intel Xeon).", "r²SCAN relaxation of the glass in our DFT code, 6 runs (118 atoms): 136 to 766 s each on 16 vCPUs (AMD EPYC, Intel Xeon).", "levels of the glass in our DFT code, once with HSE06 and twice with dielectric-dependent PBE0, 6 runs (118 atoms): 195 to 764 s each on 16 vCPUs (AMD EPYC, Intel Xeon).", "melt and quench of the insulator on the channel with PET-MAD, 10 runs (270 atoms): 1,027 to 1,771 s each on 16 vCPUs (AMD EPYC).", "r²SCAN relaxation of the stack in our DFT code, 10 runs (270 atoms): 375 to 849 s each on 16 vCPUs (AMD EPYC, Intel Xeon)."]}